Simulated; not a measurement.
{"what": "The passage of one Mn atom through monolayer h-BN with a single B vacancy whose 3 rim atoms are replaced by O.", "series": ["Metals through monolayer h-BN with a single B vacancy whose 3 rim atoms are replaced by O (the metal changes)", "Mn through openings in monolayer h-BN (the opening changes)"], "method": "Plane-wave PAW DFT in our DFT code, with a smooth cutoff about 540 eV, Gaussian smearing of 0.01 eV, a dipole correction and a search for lower electronic states at each minimum and top. Structures, and every value that names no other method, are from r²SCAN+rVV10 on Γ alone, at its own lattice constant. The values of HSE06+rVV10, rev-vdW-DF2, RPBE are single points at those structures, and not their own minima or saddles. HSE06's rVV10 has our DFT code's own fitted damping. RPBE has no dispersion. The periodic cell is neutral, with one guest, and the sheet free-standing, with no substrate, metal film or field. Energies are static, with no zero-point or thermal terms, and with collinear spin and no spin–orbit coupling.", "search": "The learned potential PET-MAD-S 1.6 proposed the structures: it dropped the atom on up to ten spots of each face (or of one, where they're alike) and put it at 16 random places in the sheet, all within 2.3 Å of the defect's middle, and relaxed 8 ways through, of which 1 had its minima relaxed in DFT. The minima and tops given here were then relaxed in r²SCAN+rVV10, with every atom free and the cell fixed, the tops by a climbing elastic band. The atom was also dropped into the widest channel in r²SCAN+rVV10 itself. The path is the lowest over all those hops, which may be joined through copies by symmetry. Hops that looked far lower than the highest weren't climbed. No path was tried on which the atom stays behind in place of one of the sheet's, so a lower route may exist.", "lab_check": "The barriers are unchecked, as we found no measured one for a metal's passage through a known opening. Against related measurements, mostly on supported sheets or bulk crystals, r²SCAN+rVV10 missed two of our marks. Taking a top under the free atom's energy plus 0.3 eV as passable, it gave 4 of 5 reported outcomes (3 of them inferred with DFT's help), but not the only one that was blocked, Au at bilayer silica. For K on graphene it gave a binding 46% (0.46 eV) stronger, and a height just over 7% lower, than those on graphite, against marks of 25% and 7%. It met our marks on 6 bond lengths in graphene's holes (1.2% off on average; 4 are EXAFS fits of N-doped carbon powders) and on adatoms' sites and magnetism (5 of 6 right, but not Co's site).", "known_errors": "The search can miss a lower path or minimum. A second one, with other random starts and twice the effort, moved 5 of 58 random cases' barriers by over 0.1 eV: one down by 0.4 eV (53%), and four up by 8 to 14%. Another learned potential led DFT to a barrier over 0.1 eV lower in 2 of 27 (by 4 to 5%), and to such a deeper minimum in 1 of 28 (by 7% of its binding). Cells about twice as large moved 10 barriers by 0.05 eV on average (1.5% of their mean, but 45% of the smallest), and their binding energies by up to 7%, though the cases that depend most on the k-mesh weren't among them. In 4 cases VASP, on the same structures, differed by up to 0.02 eV in the barrier (at most 8%) and up to 0.13 eV in the binding energy (29% of that one).", "definitions": "A minimum counts if the guest has pulled none of the sheet's atoms from its place and lies within 3.1 Å of the defect's axis, or else only where no other was found. A landing is the lowest such one that an atom dropped from that side relaxed into, which can lie within the sheet, or at which the proposed paths stopped at over 0.5 Å from the middle on that side, if the way from there has the same top. A barrier is the path's top over that landing, so it leaves out the energy to get away again afterwards. The binding energy is the free atom's and the empty sheet's, less that of the deepest minimum that counts, which needn't lie on the path. A height is over the sheet's middle plane, as that lies about the atom. The solid metal is Mn started in its antiferromagnetic γ form, which in r²SCAN+rVV10 slides to bcc.", "empty_sheet": {"cell": "O3B35N33", "unstrained_lattice_constant_A": 2.499, "faces_are_alike": true, "widest_straight_channel_radius_to_the_nuclei_A": 1.54, "buckling_A": 0.01, "cell_moment_muB": {"r²SCAN+rVV10": 0.0, "HSE06+rVV10": 0.0, "rev-vdW-DF2": 0.0, "RPBE": 0.0}, "highest_filled_and_lowest_empty_level_from_the_upper_vacuum_eV": {"r²SCAN+rVV10": [-6.14, -0.83], "HSE06+rVV10": [-6.69, -1.02]}, "about": "This is the lowest form that was found from starts near the plain cut. One whose atoms have hopped to other sites could be lower.", "largest_move_as_the_opening_relaxed_A": 0.1}, "free_atom_moment_muB": {"r²SCAN+rVV10": 5.0, "HSE06+rVV10": 5.0, "rev-vdW-DF2": 5.0, "RPBE": 5.0}, "outcome": "In r²SCAN+rVV10 the cell's moment is 5 μB at the upper landing and 3 at the top, so the barrier assumes that the spin changes freely on the way.", "energies": {"barrier_from_above_eV": {"r²SCAN+rVV10": 2.53, "HSE06+rVV10": 3.31, "rev-vdW-DF2": 2.16, "RPBE": 2.22}, "binding_energy_eV": {"r²SCAN+rVV10": 0.31, "HSE06+rVV10": 0.17, "rev-vdW-DF2": 0.23, "RPBE": -0.24}, "top_over_the_free_atom_eV": {"r²SCAN+rVV10": 2.22, "HSE06+rVV10": 3.14, "rev-vdW-DF2": 1.93, "RPBE": 2.46}, "deepest_minimum_over_the_solid_metal_eV": {"r²SCAN+rVV10": 3.15}, "top_over_the_solid_metal_eV": {"r²SCAN+rVV10": 5.68}, "deepest_minimum_over_an_adatom_on_the_perfect_sheet_eV": {"r²SCAN+rVV10": -0.14, "HSE06+rVV10": 0.01, "rev-vdW-DF2": -0.07, "RPBE": 0.17}, "top_over_an_adatom_on_the_perfect_sheet_eV": {"r²SCAN+rVV10": 2.39, "HSE06+rVV10": 3.32, "rev-vdW-DF2": 2.09, "RPBE": 2.39}}, "agreement": {"barrier_from_above": "The 4 functionals span 1.15 eV (45% of r²SCAN+rVV10's value), and agree on the sign.", "binding_energy": "The 4 functionals span 0.55 eV (177% of r²SCAN+rVV10's value), and differ in sign.", "top_over_the_free_atom": "The 4 functionals span 1.21 eV (55% of r²SCAN+rVV10's value), and agree on the sign."}, "rates": {"about": "log₁₀ of the passages a second of an atom at the upper landing, by Arrhenius's law with an assumed, and not calculated, attempt frequency of 10¹³ per second. It leaves out getting away on the far side, and the atom's leaving by easier ways.", "at_100_C": {"r²SCAN+rVV10": -21.2, "HSE06+rVV10": -31.7, "rev-vdW-DF2": -16.2, "RPBE": -17.0, "spread_in_decades": 15.5}, "at_400_C": {"r²SCAN+rVV10": -5.9, "HSE06+rVV10": -11.8, "rev-vdW-DF2": -3.2, "RPBE": -3.6, "spread_in_decades": 8.6}}, "landing_from_above": {"height_A": 2.2, "nearest_neighbours_A": {"O": [2.66, 2.66, 2.66]}, "guest_hirshfeld_moment_muB": 4.98, "guest_bader_charge_e": 0.12, "largest_move_of_a_sheet_atom_A": 0.07, "cell_moment_muB": {"r²SCAN+rVV10": 5.0, "HSE06+rVV10": 5.0, "rev-vdW-DF2": 5.0, "RPBE": 5.0}, "highest_filled_and_lowest_empty_level_from_the_upper_vacuum_eV": {"r²SCAN+rVV10": [-3.46, -1.99], "HSE06+rVV10": [-3.71, -1.5]}}, "top_of_the_path": {"height_A": -0.0, "nearest_neighbours_A": {"O": [1.87, 1.87, 2.12], "B": [2.07, 2.07]}, "guest_hirshfeld_moment_muB": 3.25, "guest_bader_charge_e": 1.11, "sheet_bonds_opened": ["B–O from 1.37 to 2.12 Å", "B–O from 1.37 to 2.12 Å"], "largest_move_of_a_sheet_atom_A": 1.19, "cell_moment_muB": {"r²SCAN+rVV10": 3.0, "HSE06+rVV10": 3.0, "rev-vdW-DF2": 3.0, "RPBE": 3.0}, "highest_filled_and_lowest_empty_level_from_the_upper_vacuum_eV": {"r²SCAN+rVV10": [-4.8, -1.99], "HSE06+rVV10": [-5.33, -1.77]}, "energy_of_bending_the_sheet_alone_eV": 7.85}, "path": {"about": "From above to below, in r²SCAN+rVV10. Energies count from the landing from above, and the images' include the smearing's entropy.", "steps": [{"minimum_eV": 0.0, "height_A": 2.2, "nearest_neighbours_A": {"O": [2.66, 2.66, 2.66]}}, {"hop": "climbed", "top_eV": 2.53, "images_height_A": [2.2, 1.35, -0.01, -0.53, -0.0, 0.48, 0.67], "images_eV": [0.0, 0.39, 1.51, 1.1, 2.53, 1.16, 0.97], "images_cell_moment_muB": [5.0, 5.0, 5.0, 3.0, 3.0, 3.0, 3.0], "its_dips_relaxed": [{"minimum_eV": 0.97, "height_A": -0.67, "nearest_neighbours_A": {"O": [1.78, 2.05, 2.2], "B": [2.01, 2.23]}}]}, {"minimum_eV": 0.97, "height_A": 0.67, "nearest_neighbours_A": {"O": [1.78, 2.05, 2.2], "B": [2.01, 2.23]}}, {"hop": "climbed", "top_eV": 1.51, "images_height_A": [0.67, 0.56, -0.04, -0.85, -1.3, -1.57, -1.72, -2.2], "images_eV": [0.97, 1.04, 1.51, 1.23, 0.52, 0.14, 0.09, 0.0], "images_cell_moment_muB": [3.0, 3.0, 5.0, 5.0, 5.0, 5.0, 5.0, 5.0]}, {"minimum_eV": 0.0, "height_A": -2.2, "nearest_neighbours_A": {"O": [2.66, 2.66, 2.66]}}], "crosses_this_far_from_the_axis_A": 0.6}, "structures": {"about": "Cartesian positions in Å, from r²SCAN+rVV10, of the guest and of 24 of the sheet's atoms about its way.", "cell": [[14.996, 0.0, 0.0], [-7.498, 12.987, 0.0], [0.0, 0.0, 14.0]], "empty": ["O 1.34 -0.77 0.00", "B -1.22 2.17 0.00", "O 0.00 1.54 0.00", "N -1.25 3.62 0.00", "B 1.27 -2.14 0.00", "N 2.51 -2.89 0.00", "B 2.49 -0.03 0.00", "N 3.76 -0.73 0.00", "B 1.22 2.17 0.00", "N 2.46 1.42 0.00", "B 0.00 4.34 0.00", "N 1.25 3.62 0.00", "B 3.76 -2.17 0.00", "B 3.72 2.15 0.00", "N -3.76 -0.73 0.00", "B -3.76 -2.17 0.00", "N -2.51 -2.89 0.00", "B -2.49 -0.03 0.00", "O -1.34 -0.77 0.00", "B -3.72 2.15 0.00", "N -2.46 1.42 0.00", "B 0.00 -4.30 0.00", "B -1.27 -2.14 0.00", "N 0.00 -2.84 0.00"], "landing_from_above": ["Mn 0.00 0.00 2.23", "O 1.33 -0.77 0.06", "B -1.23 2.18 0.03", "O 0.00 1.54 0.06", "N -1.25 3.62 -0.01", "B 1.28 -2.15 0.03", "N 2.51 -2.89 0.00", "B 2.50 -0.03 0.03", "N 3.76 -0.73 0.00", "B 1.22 2.18 0.03", "N 2.46 1.42 0.02", "B 0.00 4.34 0.00", "N 1.25 3.62 0.00", "B 3.76 -2.17 0.00", "B 3.73 2.15 0.01", "N -3.76 -0.73 -0.01", "B -3.76 -2.17 -0.01", "N -2.51 -2.89 -0.01", "B -2.50 -0.03 0.02", "O -1.33 -0.77 0.06", "B -3.73 2.15 0.00", "N -2.46 1.42 0.01", "B 0.00 -4.30 0.01", "B -1.28 -2.15 0.03", "N 0.00 -2.84 0.02"], "top_of_the_path": ["Mn 0.49 0.28 0.00", "O 1.26 -0.96 1.17", "B -1.27 2.18 -0.57", "O -0.20 1.57 -1.17", "N -1.24 3.60 -0.23", "B 1.25 -2.18 0.57", "N 2.49 -2.88 0.24", "B 2.55 0.07 -0.17", "N 3.74 -0.72 -0.15", "B 1.34 2.17 0.17", "N 2.59 1.50 0.00", "B 0.00 4.31 -0.03", "N 1.25 3.60 0.15", "B 3.73 -2.16 0.03", "B 3.82 2.21 0.00", "N -3.77 -0.73 -0.08", "B -3.77 -2.18 0.00", "N -2.52 -2.89 0.08", "B -2.53 -0.02 -0.15", "O -1.35 -0.78 0.00", "B -3.74 2.15 -0.18", "N -2.49 1.41 -0.29", "B -0.01 -4.31 0.18", "B -1.28 -2.18 0.15", "N -0.02 -2.86 0.29"]}, "run_times": ["relaxation with r²SCAN+rVV10 in our DFT code (2 atoms): 4 s on 8 vCPUs (AMD EPYC).", "starting structures, relaxed by the learned potential PET-MAD-S 1.6 (71 atoms): 59 s on 4 vCPUs (AMD EPYC).", "r²SCAN+rVV10 relaxations in our DFT code, with searches for lower electronic states, 10 runs (71 to 72 atoms): 30 to 280 s each on 16 vCPUs (AMD EPYC).", "a search for resting places and paths, by the learned potential PET-MAD-S 1.6 (72 atoms): 944 s on 8 vCPUs (AMD EPYC).", "r²SCAN+rVV10 climbing elastic band in our DFT code, with a search for lower electronic states at its top, 2 runs (72 atoms): 990 to 1,485 s each on 16 vCPUs (AMD EPYC, Intel Xeon).", "single points in our DFT code, with searches for lower electronic states, by r²SCAN+rVV10, rev-vdW-DF2, RPBE, 4 runs (1 to 72 atoms): 58 to 117 s each on 16 vCPUs (AMD EPYC).", "HSE06+rVV10 single point in our DFT code, started from r²SCAN+rVV10's, with searches for lower electronic states, 4 runs (1 to 72 atoms): 18 to 23 s each on one H200.", "single points in our DFT code, with searches for lower electronic states, by r²SCAN+rVV10 (71 atoms): 49 s on 16 vCPUs (AMD EPYC).", "r²SCAN+rVV10 relaxation of the solid metal in our DFT code (2 atoms): 43 s on 8 vCPUs (AMD EPYC)."]}